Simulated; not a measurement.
{"material": "NbRh on 3C-SiC(001)", "family": "contacts to silicon carbide", "design": {"semiconductor": "3C-SiC", "face": "(001)", "contact": "NbRh"}, "name": "NbRh on 3C-SiC(001)", "semiconductor": "3C-SiC", "semiconductor_face": "(001)", "contact": "NbRh", "contact_structure": "relaxed from COD 2310202", "contact_space_group": "P4/mmm", "spin": "none, so any magnetic order is left out", "terminating_element": null, "segregated_element": null, "method": "Periodic cells of alternating semiconductor and contact, each with two interfaces and its own orientation of the contact, which takes the strain. The learned potential PET-MAD chose each cell's endings and arrangement. Our DFT code then relaxed all but the semiconductor's middle in r²SCAN (PAW, 480 eV). A barrier joins r²SCAN's Fermi level to the bulk's HSE06 band edges through the electrostatic potential in that middle, with spin–orbit coupling in the valence edge. It and the interface energy are means of the cell's two interfaces. The interface energy is against the bulk semiconductor and the strained contact, whose strain energy is the learned potential's, at the chemical potentials given, which are in the middle of any range that is left free, and against the pure element for any added atoms. That with no reservoir has each cell at the potentials that favour it least, of those that the two crystals allow. A relaxation has settled once its forces are under 0.12 eV/Å and the next step promises under 0.03 eV, or once they are under 0.35 eV/Å and two steps have gained under 0.03 eV.", "check_against_measurements": {"summary": "This method failed its comparison with measurements on such contacts. Against 8 published barriers of cleanly laid or reacted contacts on bare 6H-SiC, it was 0.39 eV off (root mean square), and 0.18 eV too high on average. Seven more, on oxygen-covered 3C-SiC, were 0.71 eV too low. Over all 15, the difference between two contacts was 0.51 eV off, which is worse than the 0.41 eV of predicting none, and had the right sign in only 12 of 23 pairs that differ by 0.2 eV or more. Most compounds, and interface energies, are unchecked. The calculated gaps are 0.11 to 0.14 eV under the measured ones in Hara's thesis (Kyoto University). So these values are this method's, and aren't known to be a real contact's.", "properties": {}}, "notes": ["every interface is clean and at 0 K; the search lets the outer 3 to 4 Å of each crystal mix, which for a reactive metal can take up most or all of the contact, as that may be only 11 Å thick", "the search is short and can miss the lowest arrangement, and the barriers have no image lowering or band bending", "the k-mesh is shifted to leave out the zone's centre, so states at a band's very edge aren't sampled; a negative barrier means that the Fermi level lies in the band, and its size is rough", "VASP supplied the band edges' small steps from the k-mesh to the true extrema, and the spin–orbit shift"], "electron_barrier_eV": 0.72, "hole_barrier_eV": 1.5, "hse06_band_gap_eV": 2.22, "interface_energy_J_per_m2": 1.33, "interface_energy_with_no_reservoir_J_per_m2": 2.12, "values_are": "means over the cells", "cells_without_a_result": 0, "barrier_standard_error_eV": 0.19, "barrier_standard_error_is": "from the 0.27 eV by which such a contact's cells usually scatter", "chemical_potentials_against_the_elements_eV": {"Si": -0.36, "C": -0.36, "Nb": -0.45, "Rh": -0.45}, "cells": [{"contact_face": "(001)", "contact_strains_percent": [1.9, 1.9], "area_angstrom2": 75.8, "formula": "C72Nb27Rh34Si83", "electron_barrier_eV": 0.67, "hole_barrier_eV": 1.56, "interface_energy_J_per_m2": 1.37, "rough_electron_barriers_at_the_semiconductors_upper_and_lower_faces_from_the_field_in_its_middle_eV": [0.6, 0.73], "k_mesh": [4, 4, 1], "largest_force_eV_per_angstrom": 0.101, "relaxation_settled": true, "thickest_mixed_layer_angstrom": 0.6, "contact_atoms": 61, "contact_atoms_over_3.6_angstrom_from_the_semiconductors": 35, "structure_from_the_learned_potential": {"lattice_angstrom": [[6.157, 6.157, 0.0], [-6.157, 6.157, 0.0], [2.801, 0.809, 34.961]], "species": ["Nb", "Nb", "Nb", "Nb", "Nb", "Nb", "Nb", "Nb", "Nb", "Si", "Rh", "Rh", "Rh", "Rh", "Rh", "Rh", "Rh", "Rh", "Si", "Si", "Si", "Si", "Si", "Si", "Si", "Si", "C", "C", "C", "C", "C", "C", "C", "C", "Si", "Si", "Si", "Si", "Si", "Si", "Si", "Si", "C", "C", "C", "C", "C", "C", "C", "C", "Si", "Si", "Si", "Si", "Si", "Si", "Si", "Si", "C", "C", "C", "C", "C", "C", "C", "C", "Si", "Si", "Si", "Si", "Si", "Si", "Si", "Si", "C", "C", "C", "C", "C", "C", "C", "C", "Si", "Si", "Si", "Si", "Si", "Si", "Si", "Si", "C", "C", "C", "C", "C", "C", "C", "C", "Si", "Si", "Si", "Si", "Si", "Si", "Si", "Si", "C", "C", "C", "C", "C", "C", "C", "C", "Si", "Si", "Si", "Si", "Si", "Si", "Si", "Si", "C", "C", "C", "C", "C", "C", "C", "C", "Si", "Si", "Si", "Si", "Si", "Si", "Si", "Si", "C", "C", "C", "C", "C", "C", "C", "C", "Si", "Si", "Si", "Si", "Si", "Si", "Si", "Si", "C", "C", "C", "C", "C", "C", "C", "C", "Si", "Si", "Si", "Si", "Si", "Si", "Si", "Si", "Rh", "Si", "Rh", "Rh", "Rh", "Rh", "Rh", "Rh", "Rh", "Si", "Nb", "Nb", "Nb", "Nb", "Nb", "Nb", "Nb", "Nb", "Nb", "Rh", "Rh", "Rh", "Rh", "Rh", "Rh", "Rh", "Rh", "Rh", "Nb", "Nb", "Nb", "Nb", "Nb", "Nb", "Nb", "Nb", "Nb", "Rh", "Rh", "Rh", "Rh", "Rh", "Rh", "Rh", "Rh", "Rh"], "cartesian_positions_angstrom": [[4.461, 4.625, -14.524], [-1.654, 2.393, -14.455], [-5.74, 6.528, -14.365], [2.377, 6.68, -14.319], [-1.797, 6.752, -14.076], [-3.878, 4.433, -14.139], [2.26, 2.594, -13.95], [0.439, 4.62, -13.911], [0.338, 8.715, -14.036], [4.532, 6.413, -12.634], [-1.75, 4.508, -12.581], [-1.831, 8.814, -12.359], [0.093, 10.908, -12.273], [-3.77, 6.595, -12.242], [2.699, 4.924, -12.221], [-0.098, 1.995, -12.174], [0.308, 6.872, -12.18], [3.003, 8.117, -12.113], [4.581, 4.61, -10.476], [1.421, 10.813, -10.4], [1.422, 1.556, -10.371], [-1.39, 7.617, -10.42], [-1.564, 1.59, -10.323], [1.297, 4.639, -10.336], [1.54, 7.671, -10.31], [-1.183, 4.602, -10.319], [-1.527, 9.219, -9.321], [4.6, 6.151, -9.293], [1.54, 9.27, -9.283], [-4.634, 6.165, -9.261], [1.547, 3.07, -9.26], [-1.537, 6.147, -9.262], [-1.53, 3.095, -9.214], [1.539, 6.165, -9.193], [-3.061, 9.229, -8.206], [-0.01, 9.251, -8.191], [6.131, 6.154, -8.18], [-3.081, 6.158, -8.191], [-3.08, 3.102, -8.175], [3.086, 6.151, -8.168], [0.013, 3.068, -8.147], [-0.002, 6.172, -8.14], [-3.074, 7.696, -7.098], [3.09, 4.606, -7.09], [3.079, 7.707, -7.087], [-0.009, 10.779, -7.087], [-3.087, 4.631, -7.082], [-0.005, 7.721, -7.079], [-0.002, 1.528, -7.074], [0.002, 4.619, -7.069], [-4.613, 7.693, -5.995], [-1.543, 7.704, -5.991], [1.533, 10.78, -5.992], [1.548, 4.616, -5.991], [1.54, 7.703, -5.993], [4.615, 7.698, -5.988], [-1.541, 10.773, -5.989], [-1.542, 4.62, -5.988], [-1.541, 3.081, -4.899], [-1.54, 6.161, -4.902], [-4.618, 6.159, -4.9], [1.541, 3.076, -4.902], [1.541, 6.16, -4.904], [1.539, 9.24, -4.901], [-1.541, 9.237, -4.897], [4.616, 6.157, -4.9], [0.0, 0.0, -3.81], [0.0, 3.079, -3.81], [-3.079, 3.079, -3.81], [-3.079, 6.157, -3.81], [3.079, 3.079, -3.81], [3.079, 6.157, -3.81], [0.0, 6.157, -3.81], [0.0, 9.236, -3.81], [0.0, 1.539, -2.721], [0.0, 4.618, -2.721], [-3.079, 4.618, -2.721], [-3.079, 7.696, -2.721], [3.079, 4.618, -2.721], [3.079, 7.696, -2.721], [0.0, 7.696, -2.721], [0.0, 10.775, -2.721], [1.539, 10.775, -1.633], [1.539, 1.539, -1.633], [4.618, 7.696, -1.633], [-1.539, 4.618, -1.633], [-1.539, 7.696, -1.633], [4.618, 4.618, -1.633], [1.539, 4.618, -1.633], [1.539, 7.696, -1.633], [-4.618, 6.157, -0.544], [1.539, 3.079, -0.544], [-1.539, 3.079, -0.544], [-1.539, 6.157, -0.544], [-1.539, 9.236, -0.544], [4.618, 6.157, -0.544], [1.539, 6.157, -0.544], [1.539, 9.236, -0.544], [-3.079, 3.079, 0.544], [-3.079, 6.157, 0.544], [0.0, 0.0, 0.544], [0.0, 3.079, 0.544], [0.0, 6.157, 0.544], [0.0, 9.236, 0.544], [3.079, 3.079, 0.544], [3.079, 6.157, 0.544], [-3.079, 4.618, 1.633], [-3.079, 7.696, 1.633], [0.0, 1.539, 1.633], [0.0, 4.618, 1.633], [0.0, 7.696, 1.633], [0.0, 10.775, 1.633], [3.079, 4.618, 1.633], [3.079, 7.696, 1.633], [4.618, 7.696, 2.721], [-1.539, 4.618, 2.721], [-4.618, 4.618, 2.721], [1.539, 1.539, 2.721], [1.539, 4.618, 2.721], [1.539, 7.696, 2.721], [-1.539, 7.696, 2.721], [4.618, 4.618, 2.721], [-1.539, 3.079, 3.81], [-1.539, 6.157, 3.81], [-4.618, 6.157, 3.81], [1.539, 3.079, 3.81], [1.539, 6.157, 3.81], [1.539, 9.236, 3.81], [-1.539, 9.236, 3.81], [4.618, 6.157, 3.81], [-0.005, -0.006, 4.904], [0.003, 3.082, 4.897], [-3.081, 3.074, 4.896], [-3.081, 6.149, 4.898], [3.077, 3.081, 4.897], [3.079, 6.162, 4.905], [0.007, 6.158, 4.904], [0.002, 9.231, 4.897], [-3.075, 7.694, 5.984], [-3.09, 4.603, 5.987], [-0.014, 10.757, 5.994], [-0.014, 1.545, 5.988], [0.016, 4.617, 5.996], [3.082, 4.62, 5.994], [0.024, 7.7, 5.999], [3.074, 7.704, 6.0], [1.529, 1.529, 7.055], [-1.522, 7.706, 7.059], [-1.539, 4.608, 7.057], [1.52, 10.725, 7.082], [1.561, 4.628, 7.099], [4.608, 4.612, 7.094], [-1.553, 1.566, 7.09], [1.557, 7.702, 7.125], [-1.508, 6.155, 8.097], [-4.651, 6.114, 8.108], [1.555, 3.07, 8.145], [4.603, 6.163, 8.149], [-1.546, 9.227, 8.194], [-1.56, 3.113, 8.19], [1.579, 6.156, 8.231], [1.522, 9.226, 8.248], [-3.076, 6.189, 9.096], [0.018, 3.124, 9.22], [-3.089, 9.021, 9.258], [-0.01, 0.05, 9.226], [-0.015, 6.162, 9.273], [3.142, 6.263, 9.363], [-0.063, 9.121, 9.378], [-3.082, 3.161, 9.41], [0.101, 1.571, 10.967], [-3.801, 7.32, 11.057], [0.461, 4.645, 11.061], [-0.77, 7.426, 11.134], [-2.769, 5.141, 11.152], [3.268, 7.68, 11.198], [5.038, 5.301, 11.198], [1.126, 9.624, 11.349], [3.191, 3.277, 11.586], [-1.339, 3.285, 11.643], [-4.993, 5.652, 13.055], [1.036, 7.437, 12.948], [2.914, 5.456, 13.018], [-0.798, 9.642, 13.116], [1.006, 3.043, 13.342], [-0.885, 5.301, 13.33], [-2.766, 7.295, 13.418], [-1.135, 1.198, 13.375], [-3.1, 3.466, 13.495], [5.143, 5.366, 15.032], [1.031, 9.527, 15.068], [3.015, 7.4, 15.068], [3.202, 3.367, 14.928], [-0.827, 7.456, 15.109], [1.135, 5.35, 15.034], [1.108, 1.229, 15.287], [-2.985, 5.394, 15.357], [-0.961, 3.292, 15.314], [-0.982, 9.51, 17.002], [1.098, 7.415, 17.028], [3.097, 5.382, 17.011], [-2.867, 7.567, 16.97], [-0.782, 5.432, 17.044], [1.206, 3.438, 16.982], [-5.2, 5.271, 16.983], [-3.128, 3.202, 17.025], [-1.136, 1.19, 16.996], [5.104, 5.372, 18.935], [1.042, 9.456, 18.955], [3.071, 7.434, 19.01], [3.213, 3.37, 18.935], [-0.906, 7.438, 18.953], [1.122, 5.421, 19.109], [1.098, 1.276, 18.569], [-2.972, 5.352, 18.674], [-0.992, 3.338, 18.781]]}, "structure_relaxed_in_r2scan": {"lattice_angstrom": [[6.157, 6.157, 0.0], [-6.157, 6.157, 0.0], [2.699, 0.915, 34.912]], "species": ["Nb", "Nb", "Nb", "Nb", "Nb", "Nb", "Nb", "Nb", "Nb", "Si", "Rh", "Rh", "Rh", "Rh", "Rh", "Rh", "Rh", "Rh", "Si", "Si", "Si", "Si", "Si", "Si", "Si", "Si", "C", "C", "C", "C", "C", "C", "C", "C", "Si", "Si", "Si", "Si", "Si", "Si", "Si", "Si", "C", "C", "C", "C", "C", "C", "C", "C", "Si", "Si", "Si", "Si", "Si", "Si", "Si", "Si", "C", "C", "C", "C", "C", "C", "C", "C", "Si", "Si", "Si", "Si", "Si", "Si", "Si", "Si", "C", "C", "C", "C", "C", "C", "C", "C", "Si", "Si", "Si", "Si", "Si", "Si", "Si", "Si", "C", "C", "C", "C", "C", "C", "C", "C", "Si", "Si", "Si", "Si", "Si", "Si", "Si", "Si", "C", "C", "C", "C", "C", "C", "C", "C", "Si", "Si", "Si", "Si", "Si", "Si", "Si", "Si", "C", "C", "C", "C", "C", "C", "C", "C", "Si", "Si", "Si", "Si", "Si", "Si", "Si", "Si", "C", "C", "C", "C", "C", "C", "C", "C", "Si", "Si", "Si", "Si", "Si", "Si", "Si", "Si", "C", "C", "C", "C", "C", "C", "C", "C", "Si", "Si", "Si", "Si", "Si", "Si", "Si", "Si", "Rh", "Si", "Rh", "Rh", "Rh", "Rh", "Rh", "Rh", "Rh", "Si", "Nb", "Nb", "Nb", "Nb", "Nb", "Nb", "Nb", "Nb", "Nb", "Rh", "Rh", "Rh", "Rh", "Rh", "Rh", "Rh", "Rh", "Rh", "Nb", "Nb", "Nb", "Nb", "Nb", "Nb", "Nb", "Nb", "Nb", "Rh", "Rh", "Rh", "Rh", "Rh", "Rh", "Rh", "Rh", "Rh"], "cartesian_positions_angstrom": [[4.547, 4.56, -14.561], [-1.69, 2.308, -14.475], [-5.713, 6.477, -14.313], [2.438, 6.527, -14.284], [-1.705, 6.601, -14.103], [-3.856, 4.384, -14.081], [2.331, 2.452, -13.942], [0.494, 4.5, -13.92], [0.48, 8.538, -14.034], [4.538, 6.333, -12.578], [-1.709, 4.428, -12.576], [-1.694, 8.636, -12.451], [0.07, 10.81, -12.264], [-3.698, 6.56, -12.202], [2.816, 4.705, -12.209], [-0.078, 1.931, -12.166], [0.347, 6.715, -12.14], [3.008, 8.061, -12.128], [4.591, 4.576, -10.428], [1.381, 10.786, -10.379], [1.452, 1.532, -10.373], [-1.41, 7.615, -10.398], [-1.575, 1.57, -10.311], [1.354, 4.641, -10.342], [1.55, 7.656, -10.316], [-1.205, 4.597, -10.312], [-1.526, 9.196, -9.285], [4.608, 6.132, -9.272], [1.537, 9.249, -9.28], [-4.628, 6.143, -9.261], [1.547, 3.053, -9.265], [-1.529, 6.133, -9.248], [-1.521, 3.08, -9.208], [1.55, 6.152, -9.192], [-3.063, 9.216, -8.192], [-0.009, 9.235, -8.17], [6.133, 6.144, -8.167], [-3.076, 6.145, -8.184], [-3.078, 3.092, -8.172], [3.093, 6.144, -8.157], [0.02, 3.058, -8.144], [0.01, 6.161, -8.138], [-3.08, 7.682, -7.089], [3.09, 4.597, -7.082], [3.084, 7.7, -7.081], [-0.006, 10.767, -7.078], [-3.085, 4.618, -7.077], [0.002, 7.701, -7.068], [0.003, 1.522, -7.068], [0.009, 4.609, -7.066], [-4.612, 7.685, -5.988], [-1.543, 7.698, -5.991], [1.536, 10.774, -5.989], [1.551, 4.611, -5.986], [1.548, 7.7, -5.988], [4.616, 7.694, -5.985], [-1.54, 10.766, -5.984], [-1.539, 4.616, -5.989], [-1.54, 3.077, -4.898], [-1.54, 6.156, -4.901], [-4.617, 6.15, -4.895], [1.54, 3.07, -4.899], [1.541, 6.156, -4.901], [1.54, 9.236, -4.897], [-1.541, 9.229, -4.894], [4.615, 6.153, -4.898], [0.0, 0.0, -3.81], [0.0, 3.079, -3.81], [-3.079, 3.079, -3.81], [-3.079, 6.157, -3.81], [3.079, 3.079, -3.81], [3.079, 6.157, -3.81], [0.0, 6.157, -3.81], [0.0, 9.236, -3.81], [0.0, 1.539, -2.721], [0.0, 4.618, -2.721], [-3.079, 4.618, -2.721], [-3.079, 7.696, -2.721], [3.079, 4.618, -2.721], [3.079, 7.696, -2.721], [0.0, 7.696, -2.721], [0.0, 10.775, -2.721], [1.539, 10.775, -1.633], [1.539, 1.539, -1.633], [4.618, 7.696, -1.633], [-1.539, 4.618, -1.633], [-1.539, 7.696, -1.633], [4.618, 4.618, -1.633], [1.539, 4.618, -1.633], [1.539, 7.696, -1.633], [-4.618, 6.157, -0.544], [1.539, 3.079, -0.544], [-1.539, 3.079, -0.544], [-1.539, 6.157, -0.544], [-1.539, 9.236, -0.544], [4.618, 6.157, -0.544], [1.539, 6.157, -0.544], [1.539, 9.236, -0.544], [-3.079, 3.079, 0.544], [-3.079, 6.157, 0.544], [0.0, 0.0, 0.544], [0.0, 3.079, 0.544], [0.0, 6.157, 0.544], [0.0, 9.236, 0.544], [3.079, 3.079, 0.544], [3.079, 6.157, 0.544], [-3.079, 4.618, 1.633], [-3.079, 7.696, 1.633], [0.0, 1.539, 1.633], [0.0, 4.618, 1.633], [0.0, 7.696, 1.633], [0.0, 10.775, 1.633], [3.079, 4.618, 1.633], [3.079, 7.696, 1.633], [4.618, 7.696, 2.721], [-1.539, 4.618, 2.721], [-4.618, 4.618, 2.721], [1.539, 1.539, 2.721], [1.539, 4.618, 2.721], [1.539, 7.696, 2.721], [-1.539, 7.696, 2.721], [4.618, 4.618, 2.721], [-1.539, 3.079, 3.81], [-1.539, 6.157, 3.81], [-4.618, 6.157, 3.81], [1.539, 3.079, 3.81], [1.539, 6.157, 3.81], [1.539, 9.236, 3.81], [-1.539, 9.236, 3.81], [4.618, 6.157, 3.81], [-0.006, -0.0, 4.902], [0.003, 3.084, 4.896], [-3.08, 3.078, 4.895], [-3.081, 6.148, 4.896], [3.078, 3.087, 4.898], [3.082, 6.164, 4.903], [0.006, 6.159, 4.898], [0.0, 9.232, 4.895], [-3.077, 7.694, 5.977], [-3.095, 4.605, 5.985], [-0.018, 10.764, 5.981], [-0.014, 1.547, 5.989], [0.013, 4.622, 5.986], [3.082, 4.63, 5.994], [0.016, 7.698, 5.994], [3.078, 7.706, 5.997], [1.53, 1.532, 7.052], [-1.53, 7.702, 7.054], [-1.539, 4.605, 7.045], [1.507, 10.739, 7.07], [1.555, 4.64, 7.088], [4.615, 4.626, 7.091], [-1.551, 1.568, 7.098], [1.555, 7.704, 7.109], [-1.522, 6.15, 8.094], [-4.664, 6.121, 8.111], [1.551, 3.082, 8.127], [4.604, 6.166, 8.174], [-1.541, 9.231, 8.175], [-1.56, 3.117, 8.186], [1.568, 6.168, 8.225], [1.516, 9.232, 8.213], [-3.083, 6.081, 9.087], [0.026, 3.14, 9.225], [-3.087, 9.129, 9.222], [-0.007, 0.089, 9.268], [-0.028, 6.184, 9.271], [3.12, 6.271, 9.368], [-0.052, 9.105, 9.35], [-3.099, 3.17, 9.381], [0.176, 1.631, 11.02], [-3.703, 7.371, 10.934], [0.462, 4.715, 11.062], [-0.845, 7.443, 11.126], [-2.894, 5.121, 11.199], [3.25, 7.714, 11.197], [5.076, 5.384, 11.256], [1.05, 9.612, 11.343], [3.118, 3.379, 11.508], [-1.348, 3.342, 11.578], [-5.112, 5.591, 13.043], [1.006, 7.421, 12.924], [2.939, 5.499, 13.016], [-0.899, 9.551, 13.098], [0.972, 3.19, 13.378], [-0.994, 5.358, 13.315], [-2.934, 7.317, 13.376], [-1.127, 1.282, 13.361], [-3.108, 3.442, 13.502], [5.093, 5.351, 14.968], [0.974, 9.499, 15.002], [2.974, 7.399, 15.058], [3.141, 3.382, 14.944], [-0.916, 7.483, 15.053], [1.071, 5.411, 15.022], [1.048, 1.258, 15.273], [-3.063, 5.394, 15.293], [-1.026, 3.316, 15.31], [-1.019, 9.498, 16.962], [1.039, 7.427, 17.022], [3.072, 5.378, 16.967], [-2.923, 7.581, 16.959], [-0.86, 5.499, 16.994], [1.166, 3.489, 16.951], [-5.264, 5.238, 16.932], [-3.218, 3.199, 16.997], [-1.177, 1.154, 16.963], [5.063, 5.338, 18.907], [1.006, 9.456, 18.966], [3.034, 7.415, 18.948], [3.136, 3.388, 18.902], [-0.969, 7.451, 18.932], [1.044, 5.42, 19.026], [1.036, 1.285, 18.534], [-3.032, 5.363, 18.659], [-1.051, 3.343, 18.687]]}}, {"contact_face": "(001)", "contact_strains_percent": [-3.3, -3.3], "area_angstrom2": 37.9, "formula": "C36Nb15Rh19Si42", "electron_barrier_eV": 0.78, "hole_barrier_eV": 1.44, "interface_energy_J_per_m2": 1.29, "k_mesh": [4, 4, 1], "largest_force_eV_per_angstrom": 0.061, "relaxation_settled": true, "thickest_mixed_layer_angstrom": 0.4, "contact_atoms": 34, "contact_atoms_over_3.6_angstrom_from_the_semiconductors": 20, "structure_from_the_learned_potential": {"lattice_angstrom": [[6.157, 0.0, 0.0], [0.0, 6.157, 0.0], [-1.688, 1.251, 35.947]], "species": ["Nb", "Nb", "Nb", "Nb", "Nb", "Si", "Rh", "Rh", "Rh", "Rh", "Si", "Si", "Si", "Si", "C", "C", "C", "C", "Si", "Si", "Si", "Si", "C", "C", "C", "C", "Si", "Si", "Si", "Si", "C", "C", "C", "C", "Si", "Si", "Si", "Si", "C", "C", "C", "C", "Si", "Si", "Si", "Si", "C", "C", "C", "C", "Si", "Si", "Si", "Si", "C", "C", "C", "C", "Si", "Si", "Si", "Si", "C", "C", "C", "C", "Si", "Si", "Si", "Si", "C", "C", "C", "C", "Si", "Si", "Si", "Si", "C", "C", "C", "C", "Si", "Si", "Si", "Si", "Si", "Rh", "Rh", "Rh", "Rh", "Rh", "Nb", "Nb", "Nb", "Nb", "Nb", "Rh", "Rh", "Rh", "Rh", "Rh", "Nb", "Nb", "Nb", "Nb", "Nb", "Rh", "Rh", "Rh", "Rh", "Rh"], "cartesian_positions_angstrom": [[3.596, 4.291, -14.572], [4.865, 1.885, -14.542], [6.11, 5.57, -14.536], [2.366, 0.692, -14.522], [1.137, 3.106, -14.265], [4.21, 6.124, -12.634], [1.949, 4.984, -12.525], [5.301, 3.972, -12.441], [0.173, 1.233, -12.285], [3.084, 2.058, -12.207], [4.688, 1.573, -10.444], [1.561, 1.558, -10.389], [1.238, 4.615, -10.33], [4.911, 4.601, -10.249], [4.616, 0.03, -9.29], [1.539, 0.022, -9.269], [1.527, 3.076, -9.257], [4.62, 3.059, -9.236], [3.079, 0.003, -8.199], [3.073, 3.079, -8.184], [0.003, 0.023, -8.173], [0.004, 3.067, -8.148], [3.081, 4.623, -7.095], [3.074, 1.537, -7.091], [0.001, 4.63, -7.085], [-0.002, 1.54, -7.061], [1.543, 4.623, -5.995], [4.617, 4.622, -5.994], [4.61, 1.54, -5.988], [1.543, 1.538, -5.987], [1.541, -0.0, -4.898], [1.54, 3.082, -4.902], [4.615, 0.001, -4.899], [4.616, 3.082, -4.902], [3.079, 3.079, -3.81], [3.079, 0.0, -3.81], [6.157, 3.079, -3.81], [6.157, 0.0, -3.81], [3.079, 4.618, -2.721], [3.079, 1.539, -2.721], [6.157, 4.618, -2.721], [6.157, 1.539, -2.721], [4.618, 1.539, -1.633], [4.618, 4.618, -1.633], [1.539, 1.539, -1.633], [1.539, 4.618, -1.633], [4.618, 3.079, -0.544], [4.618, 0.0, -0.544], [1.539, 3.079, -0.544], [1.539, 0.0, -0.544], [0.0, 0.0, 0.544], [0.0, 3.079, 0.544], [3.079, 0.0, 0.544], [3.079, 3.079, 0.544], [0.0, 1.539, 1.633], [0.0, 4.618, 1.633], [3.079, 1.539, 1.633], [3.079, 4.618, 1.633], [1.539, 4.618, 2.721], [1.539, 1.539, 2.721], [4.618, 4.618, 2.721], [4.618, 1.539, 2.721], [1.539, 0.0, 3.81], [1.539, 3.079, 3.81], [4.618, 0.0, 3.81], [4.618, 3.079, 3.81], [3.078, 3.084, 4.893], [3.077, -0.012, 4.895], [6.159, 3.08, 4.907], [6.159, -0.005, 4.913], [3.077, 1.537, 5.95], [0.006, 1.544, 5.999], [3.075, 4.613, 5.998], [6.155, 4.61, 6.018], [4.586, 1.549, 7.051], [1.578, 1.538, 7.068], [4.605, 4.611, 7.112], [1.547, 4.598, 7.114], [4.597, 0.032, 8.145], [1.579, 6.152, 8.158], [4.556, 3.057, 8.172], [1.59, 3.056, 8.2], [6.151, 2.721, 9.151], [0.023, 0.306, 9.166], [3.094, 0.047, 9.304], [3.081, 3.05, 9.474], [5.667, 4.496, 10.571], [2.636, 1.347, 11.244], [3.584, 4.937, 11.253], [5.035, 2.48, 11.539], [1.383, 3.641, 11.588], [0.167, 0.204, 11.581], [4.328, 0.649, 13.453], [5.603, 4.399, 13.484], [1.928, 5.585, 13.524], [3.214, 3.116, 13.536], [0.719, 1.925, 13.602], [0.073, 0.055, 15.49], [3.779, 4.988, 15.501], [1.315, 3.756, 15.501], [5.001, 2.514, 15.496], [2.56, 1.278, 15.521], [4.395, 0.676, 17.49], [1.927, 5.588, 17.482], [5.618, 4.365, 17.472], [3.154, 3.137, 17.484], [0.693, 1.897, 17.475], [0.069, 0.04, 19.481], [3.803, 4.968, 19.477], [1.291, 3.752, 19.469], [5.021, 2.541, 19.477], [2.543, 1.281, 19.426]]}, "structure_relaxed_in_r2scan": {"lattice_angstrom": [[6.157, 0.0, 0.0], [0.0, 6.157, 0.0], [-2.091, 1.306, 35.927]], "species": ["Nb", "Nb", "Nb", "Nb", "Nb", "Si", "Rh", "Rh", "Rh", "Rh", "Si", "Si", "Si", "Si", "C", "C", "C", "C", "Si", "Si", "Si", "Si", "C", "C", "C", "C", "Si", "Si", "Si", "Si", "C", "C", "C", "C", "Si", "Si", "Si", "Si", "C", "C", "C", "C", "Si", "Si", "Si", "Si", "C", "C", "C", "C", "Si", "Si", "Si", "Si", "C", "C", "C", "C", "Si", "Si", "Si", "Si", "C", "C", "C", "C", "Si", "Si", "Si", "Si", "C", "C", "C", "C", "Si", "Si", "Si", "Si", "C", "C", "C", "C", "Si", "Si", "Si", "Si", "Si", "Rh", "Rh", "Rh", "Rh", "Rh", "Nb", "Nb", "Nb", "Nb", "Nb", "Rh", "Rh", "Rh", "Rh", "Rh", "Nb", "Nb", "Nb", "Nb", "Nb", "Rh", "Rh", "Rh", "Rh", "Rh"], "cartesian_positions_angstrom": [[3.945, 4.257, -14.558], [5.254, 1.871, -14.574], [6.516, 5.497, -14.517], [2.715, 0.646, -14.497], [1.518, 3.066, -14.129], [4.615, 6.157, -12.682], [2.644, 4.936, -12.266], [5.846, 4.13, -12.251], [0.412, 1.219, -12.258], [3.364, 2.029, -12.242], [4.737, 1.561, -10.394], [1.682, 1.567, -10.373], [1.388, 4.588, -10.372], [4.495, 4.595, -10.389], [4.617, 0.0, -9.298], [1.539, -0.001, -9.281], [1.539, 3.077, -9.246], [4.619, 3.077, -9.25], [3.08, -0.008, -8.191], [3.079, 3.075, -8.163], [-0.003, 0.006, -8.19], [0.0, 3.08, -8.162], [3.086, 4.618, -7.084], [3.067, 1.529, -7.089], [0.005, 4.626, -7.088], [-0.012, 1.537, -7.083], [1.541, 4.621, -5.994], [4.622, 4.62, -5.993], [4.608, 1.535, -5.994], [1.533, 1.535, -5.994], [1.539, -0.001, -4.9], [1.539, 3.078, -4.904], [4.618, -0.001, -4.9], [4.618, 3.077, -4.904], [3.079, 3.079, -3.81], [3.079, 0.0, -3.81], [6.157, 3.079, -3.81], [6.157, 0.0, -3.81], [3.079, 4.618, -2.721], [3.079, 1.539, -2.721], [6.157, 4.618, -2.721], [6.157, 1.539, -2.721], [4.618, 1.539, -1.633], [4.618, 4.618, -1.633], [1.539, 1.539, -1.633], [1.539, 4.618, -1.633], [4.618, 3.079, -0.544], [4.618, 0.0, -0.544], [1.539, 3.079, -0.544], [1.539, 0.0, -0.544], [0.0, 0.0, 0.544], [0.0, 3.079, 0.544], [3.079, 0.0, 0.544], [3.079, 3.079, 0.544], [0.0, 1.539, 1.633], [0.0, 4.618, 1.633], [3.079, 1.539, 1.633], [3.079, 4.618, 1.633], [1.539, 4.618, 2.721], [1.539, 1.539, 2.721], [4.618, 4.618, 2.721], [4.618, 1.539, 2.721], [1.539, 0.0, 3.81], [1.539, 3.079, 3.81], [4.618, 0.0, 3.81], [4.618, 3.079, 3.81], [3.077, 3.086, 4.893], [3.076, -0.009, 4.895], [6.16, 3.082, 4.908], [6.16, -0.002, 4.915], [3.077, 1.54, 5.952], [0.01, 1.548, 6.004], [3.074, 4.615, 6.0], [6.158, 4.612, 6.022], [4.586, 1.553, 7.048], [1.584, 1.542, 7.075], [4.604, 4.619, 7.108], [1.547, 4.602, 7.119], [4.6, 0.039, 8.155], [1.579, 6.158, 8.169], [4.559, 3.061, 8.171], [1.591, 3.058, 8.224], [6.136, 2.751, 9.164], [0.022, 0.293, 9.173], [3.096, 0.026, 9.31], [3.098, 3.076, 9.474], [5.644, 4.516, 10.631], [2.642, 1.349, 11.246], [3.539, 4.924, 11.245], [5.07, 2.463, 11.502], [1.382, 3.634, 11.621], [0.263, 0.196, 11.581], [4.301, 0.646, 13.308], [5.594, 4.416, 13.444], [1.921, 5.54, 13.592], [3.23, 3.096, 13.522], [0.691, 1.934, 13.619], [0.035, 0.057, 15.477], [3.788, 4.982, 15.497], [1.298, 3.755, 15.504], [4.98, 2.5, 15.474], [2.555, 1.264, 15.496], [4.38, 0.705, 17.57], [1.921, 5.587, 17.49], [5.582, 4.363, 17.425], [3.123, 3.128, 17.477], [0.69, 1.888, 17.45], [0.038, 0.034, 19.473], [3.774, 4.974, 19.488], [1.254, 3.768, 19.475], [5.007, 2.561, 19.491], [2.515, 1.288, 19.463]]}}], "notes_on_the_results": {"notes": ["the search could add or remove atoms at the chemical potentials given, as if from a reservoir, and the interface energy includes what that gained; had the two crystals been their only source, with pure elements left over, the same cells would give 2.12 J/m², or less if those elements reacted in turn"]}, "run_times": ["structure search with the learned potential PET-MAD, 2 runs (112 to 216 atoms): 486 to 1,324 s each on 16 vCPUs (AMD EPYC, Intel Xeon).", "r²SCAN relaxation in our DFT code, 2 runs (112 to 216 atoms): 256 to 324 s each on 16 vCPUs (Intel Xeon).", "r²SCAN single point in our DFT code (216 atoms): 2,347 s on 16 vCPUs (Intel Xeon).", "r²SCAN single point in our DFT code (112 atoms): 96 s on 16 vCPUs (Intel Xeon)."]}